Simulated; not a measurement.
{"formula": "SnGe2TeSe2", "space_group": "Cmc2_1", "property": "relaxed structure and formation energy", "method": {"name": "r²SCAN+rVV10", "program": "dft", "known_error": "On layered crystals in our tests, it missed measured formation enthalpies by 0.08 eV per atom and volumes by 1.9% on average. Its competing phases and elements may have used one too. Put on one zero, their energies agreed within 0.13 meV per atom in nine of ten, but about one magnetic run in fifty ended in another state."}, "notes": ["A learned potential took the relaxation's first steps, and DFT finished it. No distortion of lower symmetry was looked for, except any that an order of spins or orbitals brings, so the crystal may be unstable against one.", "The values with spin–orbit coupling rest on a further run, with no atom moved. All the others leave it out.", "The hull is built from a list of measured and predicted phases of these elements, in the same method. Most of those were relaxed by a learned potential and then loosely by DFT, which in a few left the potential's cell as it was.", "Our list of phases has no other structure of this formula, so none was compared.", "Without spin–orbit coupling, a narrow gap in r²SCAN+rVV10 of a compound of Sb, Te, Hg or Tl can be too wide as well as too narrow."], "caution": "Some of these results are doubtful; see the notes after them.", "values": {"formation_energy_eV_per_atom": -0.177, "energy_above_hull_meV_per_atom": 86, "cohesive_energy_eV_per_atom": 3.43, "band_gap_eV": 0.6, "gap_is_direct": false, "least_direct_gap_eV": 0.69, "density_g_per_cm3": 5.52, "volume_Å3_per_atom": 27.55, "magnetic_order": "none", "formation_energy_with_spin_orbit_eV_per_atom": -0.171, "band_gap_with_spin_orbit_eV": 0.52, "least_direct_gap_with_spin_orbit_eV": 0.56, "dimensions_of_bonding": 2, "is_polar": true, "nearest_neighbours_Å": {"Ge–Se": 2.55, "Sn–Se": 2.98, "Ge–Te": 2.99}, "neighbours": {"Sn": "2 Se at 2.98 Å and 4 Te at 3.00 to 3.11 Å [SnSe₂Te₄ octahedron, angles 85 to 95°]", "Ge": "3 Se (1 at 2.55, 1 at 2.58 and 1 at 2.98 Å, the nearest two 100° apart) and 1 Te at 2.99 Å [GeSe₃Te, with angles of 95 to 157°; 1 more Se at 3.53 Å]", "Te": "2 Ge at 2.99 Å and 4 Sn at 3.00 to 3.11 Å", "Se": "3 Ge (1 at 2.55, 1 at 2.58 and 1 at 2.98 Å, the nearest two 101° apart) and 1 Sn at 2.98 Å"}, "shortest_distances_of_other_pairs_Å": {"Ge–Ge": 3.96}, "lowest_mixture_of_other_formulas": [{"formula": "GeSe", "space_group": "R-3m", "share_of_atoms": 0.333, "formation_energy_eV_per_atom": -0.242, "structure_is_from": "Alexandria"}, {"formula": "GeTe", "space_group": "R-3m", "share_of_atoms": 0.333, "formation_energy_eV_per_atom": -0.069, "structure_is_from": "Alexandria"}, {"formula": "SnSe", "space_group": "Pnma", "share_of_atoms": 0.333, "formation_energy_eV_per_atom": -0.478, "structure_is_from": "the Materials Project"}], "energy_above_that_mixture_meV_per_atom": 86}, "structure": {"cell": {"a": 17.612, "b": 6.149, "c": 6.105}, "sites": [["Sn", "4a", 0, 0.2483, 0], ["Ge", "8b", 0.1678, 0.2053, 0.4546], ["Te", "4a", 0, 0.2531, 0.5088], ["Se", "8b", 0.1683, 0.2027, 0.0321]], "relaxed_in": "r²SCAN+rVV10", "before_relaxation": {"source": "a calculated one from the Alexandria database", "space_group": "Cmc2_1", "cell": {"a": 17.744, "b": 6.285, "c": 6.212}, "sites": [["Sn", "4a", 0, 0.2458, 0], ["Ge", "8b", 0.1682, 0.2016, 0.4531], ["Te", "4a", 0, 0.2536, 0.5096], ["Se", "8b", 0.169, 0.2014, 0.0318]]}}, "notes_on_the_results": {"notes": ["With a gap as narrow as this crystal's, r²SCAN+rVV10 can put the wrong valley lowest, as it does in Ge.", "Through its 4 Te and 2 Se, Sn shares edges with 4 Sn and 4 Ge, and corners with 4 Sn (Sn–Te–Sn 178 to 179°) and 6 Ge. Through its 1 Te and 3 Se, Ge shares edges with 2 Sn, and corners with 3 Sn and 7 Ge (Ge–Se/Te–Ge 99 to 163°).", "The strongest bonds, judged by their lengths, form layers, and the shortest contact between those is Ge–Se at 2.98 Å.", "The formation energy is relative to grey Sn, diamond Ge, trigonal Te and trigonal Se.", "The GeSe in the mixture lies 29 meV per atom below a measured form, which is in space group Pnma (COD 1528768).", "No moments survive from a start with parallel spins.", "The band gap is indirect, from a point near k = (0, 0.52, 0.47) to a point near k = (0.48, 0.43, 0.4). At their nearest, the two edges' k-points lie 0.20 Å⁻¹ apart. The least direct gap lies at a point near k = (0.16, 0.51, 0.48). Here k is in the reciprocal axes of the conventional cell."]}, "run_times": {"relaxation_and_ground_state": ["The learned potential PET-MAD, first guess at the structure, which DFT may not use (12 atoms): 12 s on 4 vCPUs (AMD EPYC).", "r²SCAN+rVV10 single point, 2 runs (12 atoms, 36 k-points): 13 s and 33 s (spin-polarised) on 4 vCPUs (AMD EPYC).", "r²SCAN+rVV10 relaxation, 2 runs (12 atoms): 22 s (144 k-points, 5 steps) and 23 s (75 k-points, 8 steps) on 16 vCPUs (AMD EPYC).", "r²SCAN+rVV10 single point with band energies, 5 runs (12 atoms, 75 k-points): from 15 s (bands at 45 k-points) to 22 s (bands at 93 k-points) on 16 vCPUs (AMD EPYC), summing to 92 s.", "r²SCAN+rVV10+SOC single point with band energies (12 atoms, 36 k-points, bands at 14 k-points): 33 s on 16 vCPUs (AMD EPYC).", "Together these used 49 vCPU-minutes."]}}